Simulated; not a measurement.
{"formula": "LaFe2AmO6", "space_group": "Pmn2_1", "property": "relaxed structure and formation energy", "method": {"name": "r²SCAN+U (U = 2.5 eV on Fe)", "program": "dft", "known_error": "On oxides and halides with a U in our tests, it missed measured formation enthalpies by 0.03 eV per atom and volumes by 1% on average."}, "notes": ["DFT took every step of the relaxation. No distortion of lower symmetry was looked for, except any that an order of spins or orbitals brings, so the crystal may be unstable against one.", "The values with spin–orbit coupling rest on a further run, with no atom moved and the spins started along c. All the others leave it out. With Pa to Cm we haven't tested the coupling's effect on the formation energy against measurement, and it can differ much between functionals and between programs.", "The hull is built from a list of measured and predicted phases of these elements, in the same method. Most of those were relaxed by a learned potential and then loosely by DFT, which in a few left the potential's cell as it was.", "The energies of the metals with a U, and of O₂, F₂ and Cl₂, each have a shift that is fitted to measured formation enthalpies.", "The density takes Am's mass number as 243.", "A label such as O1 counts that element's sites, in the structure's order.", "Our list of phases has no other structure of this formula, so none was compared.", "Nearly all the compounds of Am from which the hull is built are copies of like elements' compounds, so a missing competing phase is likelier than usual.", "A partly filled 5f shell has several states in r²SCAN, and a calculation can end in one that is up to 0.1 eV per atom above the lowest, with another gap and another ranking of the magnetic orders. In our tests against measurement, r²SCAN bound trivalent americium too weakly, by about 0.8 eV for each Am atom, and tetravalent by 0.4. So it can make americium divalent where it really isn't.", "The moments on americium are the spins alone, without the orbital moment. In trivalent americium, the usual kind, the orbital moment cancels the spin, so americium may really have no moment.", "Americium has no stable isotope, so this crystal is radioactive.", "With spin–orbit coupling a gap in r²SCAN+U is usually too narrow, so it needn't be nearer the real one than the gap without.", "r²SCAN+U can choose the wrong magnetic order, or give one to a crystal that really has none."], "caution": "Some of these results are doubtful; see the notes after them.", "values": {"formation_energy_eV_per_atom": -2.692, "energy_above_hull_meV_per_atom": 12, "band_gap_eV": 0.47, "gap_is_direct": false, "least_direct_gap_eV": 0.63, "density_g_per_cm3": 8.14, "volume_Å3_per_atom": 12.03, "magnetic_order": "ferrimagnetic", "kind_of_order_is_decided_in_this_method": true, "net_moment_μB_per_formula_unit": 6.0, "formation_energy_with_spin_orbit_eV_per_atom": -2.707, "band_gap_with_spin_orbit_eV": 0.36, "dimensions_of_bonding": 3, "is_polar": true, "nearest_neighbours_Å": {"Fe–O": 2.0, "Am–O": 2.34, "La–O": 2.42}, "neighbours": {"La": "10 O (8 at 2.42 to 2.73 and 2 at 3.11 to 3.16 Å) [2 more O at 3.35 Å]", "Fe": "6 O at 2.00 to 2.03 Å [FeO₆ octahedron]", "Am": "8 O at 2.34 to 2.72 Å [2 more O at 3.18 to 3.21 Å]", "O1": "2 Fe at 2.00 Å (157° apart), 1 La at 2.43 Å and 1 Am at 2.47 Å", "O2": "2 Fe at 2.02 Å (153° apart), 1 Am at 2.34 Å and 2 La at 2.52 and 3.16 Å", "O3": "2 Fe at 2.02 and 2.03 Å (150° apart), 1 Am at 2.36 Å and 2 La at 2.71 and 2.73 Å", "O4": "2 Fe at 2.01 and 2.02 Å (154° apart), 1 La at 2.42 Å and 2 Am at 2.66 and 2.72 Å"}, "shortest_distances_of_other_pairs_Å": {"Fe–Am": 3.22, "La–Fe": 3.24, "La–Am": 3.85, "Fe–Fe": 3.91}, "lowest_mixture_of_other_formulas": [{"formula": "LaFeO3", "space_group": "Pnma", "share_of_atoms": 0.5, "formation_energy_eV_per_atom": -2.848, "structure_is_from": "the Materials Project"}, {"formula": "Fe5Am3O12", "space_group": "Ia-3d", "share_of_atoms": 0.375, "formation_energy_eV_per_atom": -2.369, "structure_is_by_analogy": true}, {"formula": "Am7O12", "space_group": "R-3", "share_of_atoms": 0.119, "formation_energy_eV_per_atom": -3.3, "structure_is_by_analogy": true}, {"formula": "Fe", "share_of_atoms": 0.006}], "energy_above_that_mixture_meV_per_atom": 12}, "structure": {"cell": {"a": 7.837, "b": 5.583, "c": 5.497}, "sites": [["La", "2a", 0, 0.2126, 0], ["Fe", "4b", 0.2499, 0.7512, 0.0063], ["Am", "2a", 0, 0.7057, 0.5111], ["O", "2a", 0, 0.2701, 0.4374], ["O", "2a", 0, 0.7711, 0.091], ["O", "4b", 0.2065, 0.9478, 0.7051], ["O", "4b", 0.2152, 0.4544, 0.8022]], "relaxed_in": "r²SCAN+U (U = 2.5 eV on Fe)", "before_relaxation": {"source": "a guess, made by putting other elements into another crystal's structure, with its cell estimated from like compounds, by learned potentials and a fit to DFT's volumes", "space_group": "Pmn2_1", "cell": {"a": 7.769, "b": 5.574, "c": 5.478}, "sites": [["La", "2a", 0, 0.2124, 0], ["Fe", "4b", 0.2496, 0.7502, 0.0071], ["Am", "2a", 0, 0.7068, 0.5139], ["O", "2a", 0, 0.2657, 0.4401], ["O", "2a", 0, 0.7635, 0.0822], ["O", "4b", 0.2104, 0.9568, 0.7152], ["O", "4b", 0.2149, 0.46, 0.7968]]}}, "notes_on_the_results": {"notes": ["Through its 10 O, La shares faces with 4 Fe and 1 Am, edges with 4 Fe and 4 Am, and corners with 8 La and 1 Am. Through its 6 O, Fe shares faces with 2 La and 1 Am, edges with 2 La and 2 Am, and corners with 6 Fe (Fe–O–Fe 150 to 157°) and 1 Am. Through its 8 O, Am shares faces with 1 La and 2 Fe, edges with 4 La and 4 Fe, and corners with 1 La, 2 Fe and 4 Am.", "The formation energy is relative to double hcp La, Fe's fitted energy, distorted double hcp Am (antiferromagnetic in r²SCAN, unlike the real metal) and O₂'s fitted energy.", "The relaxed crystal is itself among the listed phases, one built by analogy with a form of CaLaFe₂O₆.", "The lowest calculated mixture of competing phases rests on the fitted energy of Fe, with which that metal's compounds are usually off by 0.1 eV for each of its atoms, and seldom by over 0.3. Alloys and other metal-rich compounds of Fe are left out in r²SCAN+U, and one of them might lower the mixture.", "Occupations of the d shells' natural orbitals, out of 1 for each spin, with U = 2.5 eV on Fe: Fe, majority 1.00 × 3, 0.99 × 2 and minority 0.28, 0.27, 0.10 × 2, 0.09.", "The electrons with a U may settle in several states, and this is the lowest that a search found in this cell.", "The band gap is indirect, from Γ to the zone-boundary point k = (0.5, 0.5, 0.5). Both edges of the gap belong to the majority spin. The least direct gap within one spin lies at a point near k = (0, 0.29, 0). r²SCAN puts the filled 5f levels of americium too high and the empty ones too low, so the real gap may be much wider than r²SCAN's, as it was by 1.5 to 2 eV in our tests of three dioxides. Here k is in the reciprocal axes of the conventional cell.", "Spin–orbit coupling changes the gap by at most a third, and on average narrows the direct gaps by under a third of the least one, so the bands are taken not to be inverted by it."]}, "run_times": {"relaxation_and_ground_state": ["r²SCAN+U single point, 7 runs (20 atoms, spin-polarised): from 60 s (24 k-points, light settings) to 2.8 min (90 k-points, light settings) on 4 vCPUs (Intel Xeon), summing to 14 min.", "r²SCAN+U single point, 23 runs (spin-polarised): from 34 s (20 atoms, 90 k-points, light settings) to 2.6 min (20 atoms, 150 k-points) on 16 vCPUs, summing to 33 min.", "r²SCAN+U search for the lowest filling of the orbitals, 2 runs (20 atoms, spin-polarised, light settings): 59 s (12 k-points) and 3.6 min (18 k-points) on 4 vCPUs (Intel Xeon).", "r²SCAN+U relaxation, 3 runs (20 atoms, spin-polarised): from 5.5 min (90 k-points, 6 steps) to 7.2 min (90 k-points, 8 steps) on 16 vCPUs (Intel Xeon), summing to 18 min.", "r²SCAN+U single point with band energies, 4 runs (20 atoms, spin-polarised): from 88 s (60 k-points, bands at 16 k-points) to 4.1 min (150 k-points, bands at 165 k-points) on 16 vCPUs (Intel Xeon), summing to 10 min.", "r²SCAN+U+SOC single point with band energies, 2 runs (20 atoms, 60 k-points): 5.5 min (bands at 16 k-points) and 32 min (with a search for the band edges over many further k-points) on 16 vCPUs (Intel Xeon).", "Together these used 27 vCPU-hours."]}}